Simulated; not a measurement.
{"formula": "YMg3Ni2", "space_group": "C2/m", "property": "optical response and colour of a metal", "method": {"name": "r²SCAN", "program": "dft", "known_error": "In our tests on 21 metals, its reflectance near 633 nm missed the measured one by 4 percentage points in the median, but by 19 to 28 in copper, TiN and AuAl₂, and in an earlier test by 38 in VN."}, "notes": ["The spectrum is that of independent particles, without local fields or spin–orbit coupling. The free electrons' damping isn't calculated, but taken as 0.1 eV. The transitions between bands are smeared by 0.1 eV, and their lifetimes, which would smooth peaks and dips, are left out.", "A reflectance is a flat surface's at normal incidence, and the colour is that of its mirror reflection in daylight. They and ε are means over polarisations. The film is free-standing and has that mean ε, and the sunlight is AM1.5G. The sphere is far smaller than the wavelength, and a value for a range is a mean over photon energy. The dip is the lowest clear local minimum from 390 to 750 nm, and its place is only rough.", "The lowest plasmon is taken as the first energy at which ε₁ rises through zero with an ε₂ under 2, or under 5 if that zero is sharp. The strongest peak of energy loss can lie far higher. Over 8 eV ε₁ often grazes zero, so the plasmon can be many eV wide, and another zero could have counted. Its energy hasn't been tested against measurement."], "structure": {"cell": {"a": 14.724, "b": 3.766, "c": 10.355, "beta": 123.12}, "sites": [["Y", "4i", 0.15, 0, 0.2281], ["Mg", "4i", 0.1501, 0, 0.7383], ["Mg", "4i", 0.4157, 0, 0.5498], ["Mg", "4i", 0.4189, 0, 0.08], ["Ni", "4i", 0.2293, 0, 0.043], ["Ni", "4i", 0.2332, 0, 0.5516]], "relaxed_in": "r²SCAN", "starting_structure": "a calculated one from the Alexandria database"}, "values": {"unscreened_plasma_energy_of_free_electrons_eV": 3.35, "least_unscreened_plasma_energy_over_polarisations_eV": 2.97, "polarisation_of_plasmon_and_onset": "in the direction in which the crystal conducts best", "lowest_plasmon_eV": 11.42, "interband_onset_eV": null, "reflectance_percent": {"450 nm": 55, "550 nm": 57, "633 nm": 61, "650 nm": 61}, "permittivity_at_633_nm": {"ε1": -6.9, "ε2": 16}, "dip_in_reflectance": {"wavelength_nm": 480, "reflectance_percent": 54}, "interband_ε2": {"0.5 eV": 111, "0.75 eV": 55, "1 eV": 37, "1.25 eV": 26, "1.5 eV": 20, "2 eV": 15, "3 eV": 11, "5 eV": 3.3}, "plasmonic_quality_−ε1/ε2_at_633_nm": 0.44, "colour_CIELAB": {"L*": 81, "a*": 2, "b*": 3, "C*": 3}, "sunlight_absorbed_by_an_opaque_piece_percent": 34, "daylight_through_a_10_nm_film_percent": 30, "width_of_hyperbolic_range_eV": 0.0, "absorption_of_a_small_sphere_in_water_um2_per_um3": {"400 to 700 nm": 20, "700 to 1350 nm": 5.2}, "mean_interband_ε2_from_800_to_2500_nm": 44}, "ground_state": {"method": "r²SCAN", "program": "dft", "energy_above_hull_meV_per_atom": 76, "magnetic_order": "none"}, "notes_on_the_results": {"notes": ["The free electrons' plasma energy is 3.35 eV (3.6 along b, 3.4 perpendicular to the bc plane and 3.0 along c). The plasmon is given for light polarised in the direction in which the crystal conducts best. With the transitions between bands, the lowest plasmon lies at 11.42 eV, where that polarisation's ε₁ rises through zero and ε₂, with the free electrons' part, is 0.60.", "For light polarised in the direction in which the crystal conducts best, the ε₂ of the transitions between bands is already over 1 at 0.3 eV, the lowest energy that is looked at, so no onset is given. A clear window, in which it stays under 1 just above the plasmon, is looked for only where the plasmon lies under 5 eV.", "At 633 nm, depending on the polarisation, the reflectance runs from 57 to 64%, a contrast of 7 points.", "The absorption of a small sphere of it in water has no strong, clear peak between 0.5 and 5 eV, but rises to 162 μm² per μm³ by 5 eV. The sphere's plasmon needs ε₁ near −3.5 and a small ε₂."]}, "run_times": {"this_property": ["r²SCAN single point with independent-particle optics (12 atoms, 288 k-points, 179 bands, k·p interpolation between the k-points): 74 s on 16 vCPUs (AMD EPYC)."]}}